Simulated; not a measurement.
{"series": "Core levels after adsorption of ethyl compounds, EtX, on bare monoclinic HfO₂(-111)", "what_changes": "the head group X", "about": "These values are gathered from the members' own records, and the series may have further members that aren't given here. A pair of members is compared in the methods that have both. The methods disagree on it if two put it in opposite orders, each by more than any stated margin, and it's otherwise too close to tell if one is within that margin. Signs are counted likewise. A percentage is null where the mean size is within the margin. Agreement between methods doesn't show that they're right.", "quantities": [{"quantity": "O 1s binding energy from the clean face's vacuum level, in eV", "methods_and_checks": ["Plane-wave PAW DFT in VASP 6.6.1, as the difference of total energies with and without a core hole, corrected on a surface for the hole's periodic images. Each functional takes the same structure, which r²SCAN+rVV10 in our DFT code relaxed, mostly from a learned potential's proposal. Each element's binding energies are tied to one measured line, so the functionals' agreement on their size shows little, and it's their changes between members that test them. The runs have a frozen core, and on our test molecules r²SCAN's 2p shifts of Al, Si, P and S were on average 6 to 7% larger than all-electron PySCF's, by up to 0.6 eV, and some metals' were off by as large a share or more. A small shift whose initial- and final-state parts nearly cancel can be off by a larger one. A member with unlike atoms of an element gives the sort that its note names. Unless the quantity names an element, that atom can be of another element from one member to the next, as the one that binds comes first. Outside metals each face has its own zero, its vacuum level, so a change of binding energy between faces includes that of their potentials, and spectra wouldn't show it as it stands. Members can differ in their site and coverage, and their own records have the known errors."], "members": [{"member": "EtOH", "note": "1s of O in EtOH, bonded to H and C, and to Hf of the surface; its sort is unchecked against measurements", "r²SCAN": 537.75, "HSE06": 537.74, "PBEsol": 537.81}, {"member": "EtCOOH", "note": "1s of O in EtCOOH, bonded to C, and to Hf of the surface; its sort is unchecked against measurements", "r²SCAN": 536.42, "HSE06": 536.37, "PBEsol": 536.52}], "agreement": {"margin": 0.1, "all methods": {"on_each_member's_sign": {"agree": 2, "disagree": 0}, "on_each_pair's_order": {"agree": 1, "disagree": 0}}, "HSE06 against r²SCAN": {"on_each_member's_sign": {"agree": 2, "disagree": 0}, "on_each_pair's_order": {"agree": 1, "disagree": 0}, "mean_difference": -0.03, "mean_absolute_difference_as_percent_of_the_mean_size": 0.0, "mean_absolute_difference_in_changes_between_members_as_percent_of_their_mean_size": 3.0}, "PBEsol against r²SCAN": {"on_each_member's_sign": {"agree": 2, "disagree": 0}, "on_each_pair's_order": {"agree": 1, "disagree": 0}, "mean_difference": 0.08, "mean_absolute_difference_as_percent_of_the_mean_size": 0.0, "mean_absolute_difference_in_changes_between_members_as_percent_of_their_mean_size": 3.0}}}, {"quantity": "shift of the named atom's line from the free molecule's, in eV", "methods_and_checks": ["Plane-wave PAW DFT in VASP 6.6.1, as the difference of total energies with and without a core hole, corrected on a surface for the hole's periodic images. Each functional takes the same structure, which r²SCAN+rVV10 in our DFT code relaxed, mostly from a learned potential's proposal. Each element's binding energies are tied to one measured line, so the functionals' agreement on their size shows little, and it's their changes between members that test them. The runs have a frozen core, and on our test molecules r²SCAN's 2p shifts of Al, Si, P and S were on average 6 to 7% larger than all-electron PySCF's, by up to 0.6 eV, and some metals' were off by as large a share or more. A small shift whose initial- and final-state parts nearly cancel can be off by a larger one. A member with unlike atoms of an element gives the sort that its note names. Unless the quantity names an element, that atom can be of another element from one member to the next, as the one that binds comes first. Outside metals each face has its own zero, its vacuum level, so a change of binding energy between faces includes that of their potentials, and spectra wouldn't show it as it stands. Members can differ in their site and coverage, and their own records have the known errors."], "members": [{"member": "EtOH", "note": "1s of O in EtOH, bonded to H and C, and to Hf of the surface; counted from free EtOH's O bonded to H and C; its sort is unchecked against measurements", "r²SCAN": -1.01, "HSE06": -1.02, "PBEsol": -1.02}, {"member": "EtSH", "note": "2p3/2 of S in EtSH, bonded to H and C, and to Hf of the surface; counted from free EtSH's S bonded to H and C; its sort is unchecked against measurements", "r²SCAN": -0.78, "HSE06": -0.74, "PBEsol": -0.82}, {"member": "EtCOOH", "note": "1s of O in EtCOOH, bonded to C, and to Hf of the surface; counted from free EtCOOH's O bonded to C; its sort is unchecked against measurements", "HSE06": -1.69, "PBEsol": -1.6}]}, {"quantity": "C 1s binding energy from the clean face's vacuum level, in eV", "methods_and_checks": ["Plane-wave PAW DFT in VASP 6.6.1, as the difference of total energies with and without a core hole, corrected on a surface for the hole's periodic images. Each functional takes the same structure, which r²SCAN+rVV10 in our DFT code relaxed, mostly from a learned potential's proposal. Each element's binding energies are tied to one measured line, so the functionals' agreement on their size shows little, and it's their changes between members that test them. The runs have a frozen core, and on our test molecules r²SCAN's 2p shifts of Al, Si, P and S were on average 6 to 7% larger than all-electron PySCF's, by up to 0.6 eV, and some metals' were off by as large a share or more. A small shift whose initial- and final-state parts nearly cancel can be off by a larger one. A member with unlike atoms of an element gives the sort that its note names. Unless the quantity names an element, that atom can be of another element from one member to the next, as the one that binds comes first. Outside metals each face has its own zero, its vacuum level, so a change of binding energy between faces includes that of their potentials, and spectra wouldn't show it as it stands. Members can differ in their site and coverage, and their own records have the known errors."], "members": [{"member": "EtOH", "note": "1s of C in EtOH, bonded to 2 H, O and C; its sort is unchecked against measurements", "r²SCAN": 291.89, "HSE06": 291.95, "PBEsol": 291.84}, {"member": "EtSH", "note": "1s of C in EtSH, bonded to 2 H, C and S; its sort is unchecked against measurements", "r²SCAN": 290.94, "HSE06": 290.99, "PBEsol": 290.9}, {"member": "EtCOOH", "note": "1s of C in EtCOOH, bonded to 2 O and C, and to O of the surface; its sort is unchecked against measurements", "r²SCAN": 294.27, "HSE06": 294.46, "PBEsol": 294.21}], "agreement": {"margin": 0.1, "all methods": {"on_each_member's_sign": {"agree": 3, "disagree": 0}, "on_each_pair's_order": {"agree": 3, "disagree": 0}}, "HSE06 against r²SCAN": {"on_each_member's_sign": {"agree": 3, "disagree": 0}, "on_each_pair's_order": {"agree": 3, "disagree": 0}, "mean_difference": 0.1, "mean_absolute_difference_as_percent_of_the_mean_size": 0.0, "mean_absolute_difference_in_changes_between_members_as_percent_of_their_mean_size": 4.2}, "PBEsol against r²SCAN": {"on_each_member's_sign": {"agree": 3, "disagree": 0}, "on_each_pair's_order": {"agree": 3, "disagree": 0}, "mean_difference": -0.05, "mean_absolute_difference_as_percent_of_the_mean_size": 0.0, "mean_absolute_difference_in_changes_between_members_as_percent_of_their_mean_size": 0.6}}}, {"quantity": "shift from the substrate's own line, of a surface atom that the species has changed, in eV", "methods_and_checks": ["Plane-wave PAW DFT in VASP 6.6.1, as the difference of total energies with and without a core hole, corrected on a surface for the hole's periodic images. Each functional takes the same structure, which r²SCAN+rVV10 in our DFT code relaxed, mostly from a learned potential's proposal. Each element's binding energies are tied to one measured line, so the functionals' agreement on their size shows little, and it's their changes between members that test them. The runs have a frozen core, and on our test molecules r²SCAN's 2p shifts of Al, Si, P and S were on average 6 to 7% larger than all-electron PySCF's, by up to 0.6 eV, and some metals' were off by as large a share or more. A small shift whose initial- and final-state parts nearly cancel can be off by a larger one. A member with unlike atoms of an element gives the sort that its note names. Unless the quantity names an element, that atom can be of another element from one member to the next, as the one that binds comes first. Outside metals each face has its own zero, its vacuum level, so a change of binding energy between faces includes that of their potentials, and spectra wouldn't show it as it stands. Members can differ in their site and coverage, and their own records have the known errors."], "members": [{"member": "EtOH", "note": "4f7/2 of surface Hf bonded to 6 O, and to O of the species; its sort is unchecked against measurements", "r²SCAN": 0.07, "HSE06": 0.09, "PBEsol": 0.06}, {"member": "EtSH", "note": "4f7/2 of surface Hf bonded to 6 O, and to S of the species; its sort is unchecked against measurements", "r²SCAN": 0.15, "HSE06": 0.18, "PBEsol": 0.14}, {"member": "EtCOOH", "note": "4f7/2 of surface Hf bonded to 5 O, and to O of the species; its sort is unchecked against measurements", "r²SCAN": -0.1, "HSE06": -0.08, "PBEsol": -0.09}], "agreement": {"margin": 0.1, "all methods": {"on_each_member's_sign": {"agree": 1, "disagree": 0, "too_close_to_tell": 2}, "on_each_pair's_order": {"agree": 2, "disagree": 0, "too_close_to_tell": 1}}, "HSE06 against r²SCAN": {"on_each_member's_sign": {"agree": 1, "disagree": 0, "too_close_to_tell": 2}, "on_each_pair's_order": {"agree": 2, "disagree": 0, "too_close_to_tell": 1}, "mean_difference": 0.0233, "mean_absolute_difference_as_percent_of_the_mean_size": 21.9, "mean_absolute_difference_in_changes_between_members_as_percent_of_their_mean_size": 4.0}, "PBEsol against r²SCAN": {"on_each_member's_sign": {"agree": 1, "disagree": 0, "too_close_to_tell": 2}, "on_each_pair's_order": {"agree": 2, "disagree": 0, "too_close_to_tell": 1}, "mean_difference": -0.00333, "mean_absolute_difference_as_percent_of_the_mean_size": 9.4, "mean_absolute_difference_in_changes_between_members_as_percent_of_their_mean_size": 8.0}}}]}